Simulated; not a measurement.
{"formula": "TaNi3Pt4", "space_group": "I4/mmm", "property": "electric field gradients and quadrupole couplings", "method": {"name": "r²SCAN", "program": "our DFT code", "known_error": "These runs use our DFT code's usual PAW data, as the ground state did."}, "notes": ["The gradients are for atoms at rest. Vzz is the tensor's principal value of largest size. A coupling is the size of eQVzz/h, for the isotope's tabulated quadrupole moment Q (Stone, IAEA, INDC(NDS)-0833, 2021). A site's number counts its element's sites in the structure's order.", "Spin–orbit coupling is left out, which can move the gradients at and beside Ta and Pt. In our tests it moved some heavy elements' by next to nothing, and Bi's in Bi₂Se₃ by over half.", "We haven't compared a gradient at Pt with measurement, so the known error doesn't cover it.", "The gradients are those of the magnetic state, whose order, uneven filling of the orbitals or slight distortion can give a site a gradient or an asymmetry that the structure's symmetry forbids. Where it makes a site's atoms differ, the largest is given. An NQR line leaves out the hyperfine field of that order, which would split it.", "The remaining notes are on the crystal's structure and ground state.", "r²SCAN can give a metal moments that are too large, or that the real one lacks, and can choose the wrong order."], "caution": "Some of these results are doubtful; see the notes after them.", "values": {"sites": {"Ta": {"Vzz_1e21_V_per_m2": -11.1, "asymmetry": 0.05, "isotope": "181Ta", "quadrupole_coupling_size_MHz": 849, "highest_NQR_line_MHz": 182}, "Ni1": {"Vzz_1e21_V_per_m2": -3.12, "asymmetry": 0.42, "isotope": "61Ni", "quadrupole_coupling_size_MHz": 12.2, "highest_NQR_line_MHz": 6.28}, "Ni2": {"Vzz_1e21_V_per_m2": -1.25, "asymmetry": 0.9, "isotope": "61Ni", "quadrupole_coupling_size_MHz": 4.89, "highest_NQR_line_MHz": 2.76}, "Pt": {"Vzz_1e21_V_per_m2": 8.74, "asymmetry": 0.46, "Vzz_axis": "along c"}}}, "structure": {"cell": {"a": 3.867, "c": 14.806}, "sites": [["Ta", "2a", 0, 0, 0], ["Ni", "2b", 0, 0, 0.5], ["Ni", "4e", 0, 0, 0.2535], ["Pt", "8g", 0, 0.5, 0.1267]], "relaxed_in": "r²SCAN", "starting_structure": "a calculated one from the Alexandria database"}, "ground_state": {"method": "r²SCAN", "program": "our DFT code", "energy_above_hull_meV_per_atom": 29, "magnetic_order": "antiferromagnetic", "kind_of_order_is_decided_in_this_method": false}, "notes_on_the_results": {"notes": ["By Löwdin's projections in our DFT code, Pt's d orbitals hold 8.96 electrons, and dxy + dx²−y² − (dxz + dyz)/2 − dz² is −0.03, with z along the axis of Vzz. These counts move charge from anions to cations, so they compare only between sites with like neighbours, and to about 0.03 electron. A positive imbalance makes Vzz more positive, but uneven p orbitals, which aren't counted, often outweigh it.", "The gradient at Pt is what is left of large parts that cancel.", "The gradient at Ni1 and Ni2 is less sure than the known error says. In our repeats of gradients over 0.3 × 10²¹ V/m² that passed our other checks, our DFT code's and VASP's sizes differed by over a quarter at 17 of 48 sites of Ni, against 4% of the sites of most other elements.", "At Ta, Ni1 and Ni2, a coarser mesh of k-points may change the gradient by up to a quarter, or by 0.04 × 10²¹ V/m² where it is small.", "Where the asymmetry is near 1, Vzz's sign and axis say little.", "The remaining notes are on the crystal's structure and ground state.", "The magnetic order is undecided, since the lowest states are too close to rank with confidence.", "In its magnetic order, a distortion strains the crystal by up to 0.3%, which is averaged out in the structure that is given."]}, "run_times": {"this_property": ["Our DFT code, r²SCAN single point with electric field gradients (16 atoms, 864 k-points, spin-polarised): 3.6 min on 16 vCPUs (Intel Xeon).", "Our DFT code, r²SCAN single point with electric field gradients on a coarser k-mesh as a check (16 atoms, 400 k-points, spin-polarised): 2.9 min on 16 vCPUs (Intel Xeon).", "Our DFT code, r²SCAN single point (16 atoms, 400 k-points, spin-polarised): 54 s on 16 vCPUs (AMD EPYC).", "Together these used 2.0 vCPU-hours."]}}